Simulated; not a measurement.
{"subject": "a clean grain boundary", "material": "Zr (hcp)", "boundary": "(21-31) twin boundary", "method": "Plane-wave PAW DFT in our DFT code, at 0 K, without vibrations or spin–orbit coupling. The cell is a periodic bicrystal of 98 atoms, with two equivalent boundaries about 13 Å apart. r²SCAN relaxed its atoms (to 0.01 eV/Å, from a shaken start in place of the program's test for saddles) and its third vector, with the other two held at r²SCAN's bulk lattice. The boundary's energy is the bicrystal's excess over the perfect crystal, on the same k-points in the plane. The work of separation is the energy to part one boundary into two faces in the same repeat, so it has no plastic work and no larger reconstruction. The faces are as the cut leaves them, and may keep part of the boundary. r²SCAN relaxed the faces on a coarser mesh, and their energy is on the bicrystal's. The values in PBEsol and RPBE are single points on r²SCAN's structures, scaled evenly to each method's own bulk volume. The bicrystal's mesh has 38 k-points, a Gaussian smearing of 0.15 eV is extrapolated to none, and the smooth cutoff's middle is 450 eV in r²SCAN, 450 eV in PBEsol and 450 eV in RPBE. The search for lower electronic states was on for these energies.", "search": "Potentials only proposed the structures. 4,046 trials, many with annealing, varied the grains' slide and the boundary's number of atoms, in repeats of up to 2 coincidence cells. Most ran on the learned potential NEP89, and the learned potential PET-MAD ranked the best. The first two searches, which were independent, ended on the same energy. r²SCAN relaxed 5 candidates, and this is the lowest that ended soundly, or the simplest within 0.003 J/m² plus 0.7% of it. The cut is the weakest that the potential found among 85 flat and wavy ones, with the two weakest compared in r²SCAN.", "lab_check": "This sort missed its lab check, of clean boundaries in metals. The median of three of our higher-energy boundaries stood for a polycrystal. The energies were measured hot, and ours are at 0 K. Works of separation are unchecked.", "our_tests": "These are of samples from all our crystals. Of 62 boundaries searched again, about three times as long and from other seeds, 4 fell by 3 to 5% in energy and no other by over 1%. In 30, grains 1.7 times as thick changed the energy by 1.3% on average (at most 6.5%), and the excess volume by 0.03 Å (10% of its mean). Relaxing 13 again, with no symmetry and the program's own tolerances and test for saddles, left 12 within 0.5%, while one grain of the other transformed. On six, VASP's r²SCAN was within 3% of our DFT code's in the work of separation, and in the energy within 4%, or 0.003 J/m² for a twin of 0.02.", "doubts": ["In our r²SCAN single points the ω phase lies about 15 meV an atom below hcp, so an ω-like core would be favoured.", "Some of these results are doubtful; see the notes after them."], "geometry": {"relation": "The upper grain is the lower one turned by 180° about the boundary's normal.", "disorientation_deg": 32, "lower_grain's_directions": {"x": "[-12-1-3]"}, "r²SCAN_lattice_constants_A": [3.245, 3.245, 5.154], "in_series": ["twins by 180° about the boundary's normal"]}, "boundary_energy_J_m2": {"r²SCAN": 0.616, "PBEsol": 0.588, "RPBE": 0.603}, "work_of_separation_J_m2": {"r²SCAN": 3.0, "PBEsol": 3.17, "RPBE": 2.56}, "agreement": "The methods agree on the sign of the boundary's energy, and span 5% of r²SCAN's value. The methods agree on the sign of the work of separation, and span 20% of r²SCAN's value.", "r²SCAN_plain_faces": {"about": "r²SCAN relaxed the perfect crystal's slab, 14 Å thick or more and in its smallest repeat, at the flat cut on this plane that the potential found weakest. Where the grains' planes differ, it's the mean of their two slabs. The work to those faces is the work of that cleaving less the boundary's energy.", "work_of_cleaving_the_perfect_crystal_J_m2": 3.59, "work_of_separation_to_those_faces_J_m2": 2.97}, "r²SCAN_form": {"about": "A bond joins atoms within 3.9 Å. An atom is disturbed if its nearest shells, of twelve or more atoms, lie, as a root mean square, over a tenth of the shortest bond from their places in either grain. A hole's radius is the distance from its middle to the nearest nucleus. Counts are for one boundary.", "excess_volume_A3_per_A2": 0.04, "repeat_in_coincidence_cells": 2, "repeat's_area_A2": 90.4, "the_boundary's_plane_is": "no mirror or glide plane", "disturbed_atoms_per_nm2": 31.0, "net_bonds_missing_per_nm2": 5.5, "bonds_cut_in_separation_per_nm2": 39.8, "shortest_distances_A": {"bicrystal": {"Zr–Zr": 2.76}, "bulk": {"Zr–Zr": 3.19}}, "roomiest_hole's_radius_A": {"bicrystal": 2.26, "bulk": 2.27}}, "r²SCAN_sites": {"about": "The 12 most disturbed of the boundary's unlike sites, and then the bulk's.", "columns": ["element", "height_over_the_boundary_A", "in_each_repeat", "bonds", "shortest_bond_A", "mean_bond_A", "voronoi_volume_A3"], "rows": [["Zr", 0.08, 1, 10, 2.8, 3.18, 23.9], ["Zr", 0.14, 1, 12, 2.99, 3.31, 24.9], ["Zr", 0.16, 1, 12, 2.95, 3.33, 25.1], ["Zr", -0.86, 1, 13, 3.05, 3.37, 25.5], ["Zr", 0.38, 1, 12, 2.76, 3.28, 23.3], ["Zr", -1.09, 1, 10, 3.03, 3.15, 23.9], ["Zr", -0.52, 1, 10, 2.83, 3.09, 22.3], ["Zr", 1.09, 1, 11, 3.05, 3.27, 24.8], ["Zr", 1.57, 1, 12, 2.83, 3.23, 22.7], ["Zr", -0.94, 1, 12, 3.07, 3.29, 25.2], ["Zr", 1.08, 1, 12, 3.05, 3.33, 25.2], ["Zr", 1.64, 1, 11, 2.98, 3.13, 22.3], ["Zr", "bulk", null, 12, 3.19, 3.22, 23.5]]}, "r²SCAN_other_forms": [{"repeat_in_coincidence_cells": 1, "boundary_energy_J_m2": 0.674, "excess_volume_A3_per_A2": 0.09}, {"repeat_in_coincidence_cells": 1, "boundary_energy_J_m2": 0.677, "excess_volume_A3_per_A2": 0.09}], "r²SCAN_structure": {"about": "The relaxed bicrystal, in Cartesian Å. One boundary lies at z = 12.78, and the other at about 0.", "cell": [[6.091, 0.0, 0.0], [2.555, 14.836, 0.0], [0.0, 0.0, 25.557]], "atoms": ["Zr 6.67 14.41 0.08", "Zr 3.35 2.76 0.14", "Zr 7.75 11.25 0.16", "Zr 1.67 8.23 0.38", "Zr 4.57 10.70 1.08", "Zr 6.27 3.38 1.09", "Zr 4.78 6.35 1.57", "Zr 3.02 13.45 1.64", "Zr 1.55 5.85 2.32", "Zr 2.02 1.20 2.35", "Zr 5.99 13.14 2.48", "Zr 6.25 8.75 2.72", "Zr 5.06 1.06 2.97", "Zr 3.21 8.42 3.17", "Zr 3.70 3.82 3.27", "Zr 1.99 11.16 3.40", "Zr 0.65 3.48 4.29", "Zr 4.94 11.00 4.42", "Zr 5.40 6.38 4.54", "Zr 3.68 13.92 4.57", "Zr 2.37 6.00 5.32", "Zr 6.79 13.45 5.36", "Zr 2.95 1.55 5.43", "Zr 7.21 9.00 5.57", "Zr 4.13 8.58 6.33", "Zr 5.99 1.21 6.42", "Zr 4.56 4.04 6.53", "Zr 2.78 11.46 6.68", "Zr 1.51 3.66 7.47", "Zr 5.77 11.17 7.48", "Zr 6.36 6.59 7.56", "Zr 4.69 14.11 7.57", "Zr 3.35 6.23 8.42", "Zr 7.80 13.72 8.50", "Zr 1.88 9.16 8.57", "Zr 3.81 1.78 8.58", "Zr 4.83 8.75 9.39", "Zr 0.76 1.36 9.76", "Zr 5.46 4.22 9.89", "Zr 3.71 11.66 10.00", "Zr 6.78 11.42 10.41", "Zr 7.15 6.83 10.41", "Zr 5.44 14.15 10.44", "Zr 2.46 3.98 10.46", "Zr 4.43 1.95 11.69", "Zr 2.57 9.21 11.71", "Zr 3.98 6.44 11.84", "Zr 8.10 13.77 11.92", "Zr 5.65 9.13 12.26", "Zr 1.98 0.43 12.86", "Zr 5.30 12.08 12.92", "Zr 0.90 3.58 12.94", "Zr 6.98 6.60 13.16", "Zr 4.08 4.13 13.86", "Zr 2.38 11.46 13.87", "Zr 3.87 8.48 14.35", "Zr 5.62 1.39 14.42", "Zr 7.09 8.99 15.10", "Zr 6.63 13.64 15.13", "Zr 2.65 1.69 15.26", "Zr 2.40 6.08 15.50", "Zr 3.58 13.78 15.75", "Zr 5.43 6.42 15.95", "Zr 4.94 11.02 16.05", "Zr 6.66 3.68 16.18", "Zr 7.99 11.36 17.07", "Zr 3.71 3.83 17.19", "Zr 3.24 8.46 17.32", "Zr 4.96 0.92 17.35", "Zr 6.28 8.84 18.10", "Zr 1.85 1.39 18.14", "Zr 5.69 13.29 18.21", "Zr 1.44 5.83 18.35", "Zr 4.52 6.26 19.11", "Zr 2.66 13.62 19.20", "Zr 4.08 10.79 19.31", "Zr 5.87 3.38 19.45", "Zr 7.14 11.17 20.25", "Zr 2.87 3.66 20.26", "Zr 2.29 8.24 20.33", "Zr 3.96 0.72 20.35", "Zr 5.30 8.61 21.20", "Zr 0.85 1.12 21.28", "Zr 6.76 5.68 21.34", "Zr 4.83 13.06 21.36", "Zr 3.81 6.09 22.17", "Zr 7.89 13.48 22.53", "Zr 3.19 10.61 22.67", "Zr 4.93 3.18 22.78", "Zr 1.86 3.42 23.18", "Zr 1.49 8.01 23.19", "Zr 3.20 0.69 23.22", "Zr 6.18 10.86 23.24", "Zr 4.21 12.89 24.47", "Zr 6.07 5.62 24.49", "Zr 4.66 8.40 24.62", "Zr 0.55 1.06 24.70", "Zr 2.99 5.71 25.04"]}, "notes_on_the_results": {"doubts": ["The grains are distorted even in their middles (an atom's neighbours lie up to 0.22 Å from their places), so the two boundaries interact. ", "Its other forms may differ from it only in their grains' thickness.", "57% of the cell's atoms fit neither grain, so this is a wide layer, perhaps of another phase, whose energy needn't be a sharp boundary's and may depend on the cell.", "In r²SCAN and RPBE the cleaved cell is spin-polarised."]}, "run_times": ["search for the boundary's low forms, on the learned potential NEP89 (in LAMMPS) and the learned potential PET-MAD, 2 runs: 781 to 839 s each on 16 vCPUs (AMD EPYC).", "r²SCAN relaxation of the bulk, in our DFT code (2 atoms): 30 s on 16 vCPUs (AMD EPYC).", "r²SCAN relaxation of one form of the boundary, with single points of it and of the perfect crystal, in our DFT code, 5 runs (48 to 108 atoms): 240 to 1,601 s each on 16 vCPUs (AMD EPYC 9755, Intel Xeon 6975P-C, Intel Xeon Platinum 8488C).", "r²SCAN single points of the bicrystal and the perfect crystal, in our DFT code (98 atoms): 1,794 s on 16 vCPUs (Intel Xeon).", "search for the weakest cut, on the learned potential PET-MAD (98 atoms): 61 s on 16 vCPUs (Intel Xeon).", "r²SCAN relaxation and single point of the cleaved cell, in our DFT code, 2 runs (98 atoms): 7,691 to 21,382 s each on 32 vCPUs (Intel Xeon).", "PBEsol relaxation of the bulk, in our DFT code (2 atoms): 18 s on 16 vCPUs (AMD EPYC).", "PBEsol single points of the bicrystal and the perfect crystal, in our DFT code (98 atoms): 30 s on one H100.", "PBEsol single point of the cleaved cell, in our DFT code (98 atoms): 42 s on one H100.", "RPBE relaxation of the bulk, in our DFT code (2 atoms): 19 s on 16 vCPUs (AMD EPYC).", "RPBE single points of the bicrystal and the perfect crystal, in our DFT code (98 atoms): 36 s on one H100.", "RPBE single point of the cleaved cell, in our DFT code (98 atoms): 77 s on one H100.", "r²SCAN single points of the bicrystal and the perfect crystal, in our DFT code, 2 runs (48 atoms): 45 to 54 s each on one H100.", "search for the perfect crystal's weakest flat cut, on the learned potential PET-MAD (28 atoms): 19 s on 8 vCPUs (Intel Xeon).", "r²SCAN relaxation and single point of the cleaved cell, in our DFT code (28 atoms): 55 s on one H100."]}